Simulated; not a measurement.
{"formula": "Sc7Zr5", "space_group": "Cm", "property": "relaxed structure and formation energy", "method": {"name": "r²SCAN", "program": "dft", "known_error": "On alloys and other crystals with few anions or none in our tests, it missed measured formation enthalpies by 0.05 eV per atom and volumes by 1.5% on average. Its competing phases and elements may have used any of our builds. Put on one zero, their energies agreed within 0.13 meV per atom in nine of ten, but about one magnetic run in fifty ended in another state."}, "notes": ["A learned potential took the relaxation's first steps, and DFT finished it. No distortion of lower symmetry was looked for, except any that an order of spins or orbitals brings, so the crystal may be unstable against one.", "The hull is built from a list of measured and predicted phases of these elements, in the same method. Most of those were relaxed by a learned potential and then loosely by DFT, which in a few left the potential's cell as it was.", "In our tests the cohesive energies of 22 transition metals missed by 0.4 eV per atom on average, and a compound carries its elements' errors in proportion.", "The states at the Fermi level are averaged over about 0.1 eV.", "A label such as Sc1 counts that element's sites, in the structure's order.", "The formation energy is relative to hcp Sc (ferromagnetic in r²SCAN, unlike the real metal; the moments lower that metal by about 40 meV per Sc atom) and ω-Zr (lower in r²SCAN than its usual form)."], "caution": "Some of these results are doubtful; see the notes after them.", "values": {"formation_energy_eV_per_atom": 0.06, "energy_above_hull_meV_per_atom": 69, "cohesive_energy_eV_per_atom": 4.66, "band_gap_eV": 0.0, "states_at_fermi_level_per_eV_per_atom": 1.16, "unenhanced_sommerfeld_coefficient_mJ_per_K2_per_mol_of_atoms": 2.74, "density_g_per_cm3": 4.43, "volume_Å3_per_atom": 24.07, "magnetic_order": "ferrimagnetic", "kind_of_order_is_decided_in_this_method": false, "net_moment_μB_per_formula_unit": 0.77, "dimensions_of_bonding": 3, "is_polar": true, "nearest_neighbours_Å": {"Zr–Zr": 3.13, "Sc–Zr": 3.15, "Sc–Sc": 3.19}, "neighbours": {"Sc1": "5 Zr (1 at 3.15, 2 at 3.19 and 2 at 3.20 Å) and 7 Sc at 3.27 to 3.38 Å [cuboctahedron]", "Sc2": "7 Sc at 3.19 to 3.29 Å and 5 Zr (3 at 3.22 and 2 at 3.33 Å) [cuboctahedron]", "Sc3": "7 Zr (3 at 3.20, 2 at 3.25 and 2 at 3.29 Å) and 5 Sc (3 at 3.23, 1 at 3.26 and 1 at 3.29 Å) [cuboctahedron]", "Sc4 and Sc5": "4 Zr at 3.15 to 3.31 Å and 8 Sc at 3.19 to 3.38 Å [cuboctahedron]", "Sc6": "9 Sc at 3.23 to 3.38 Å and 3 Zr (1 at 3.24, 1 at 3.30 and 1 at 3.35 Å) [cuboctahedron]", "Sc7": "8 Zr at 3.15 to 3.31 Å and 4 Sc (2 at 3.22, 1 at 3.23 and 1 at 3.29 Å) [cuboctahedron]", "Zr1": "5 Sc (1 at 3.15, 2 at 3.20 and 2 at 3.22 Å) and 7 Zr (2 at 3.17, 2 at 3.18 and 3 at 3.20 Å) [cuboctahedron]", "Zr2": "8 Sc at 3.15 to 3.29 Å and 4 Zr (2 at 3.16, 1 at 3.20 and 1 at 3.35 Å) [cuboctahedron]", "Zr3 and Zr5": "5 Zr at 3.13 to 3.35 Å and 7 Sc at 3.15 to 3.31 Å [cuboctahedron]", "Zr4": "3 Zr (1 at 3.13 and 2 at 3.18 Å) and 9 Sc at 3.19 to 3.35 Å [cuboctahedron]"}, "lowest_mixture_of_other_formulas": [{"formula": "Sc", "share_of_atoms": 0.531}, {"formula": "ScZr8", "space_group": "P6/mmm", "share_of_atoms": 0.469, "formation_energy_eV_per_atom": -0.02, "structure_is_by_analogy": true}], "energy_above_that_mixture_meV_per_atom": 69}, "structure": {"cell": {"a": 13.763, "b": 4.561, "c": 10.295, "beta": 116.65}, "sites": [["Sc", "2a", 0, 0, 0], ["Sc", "2a", 0.0744, 0, 0.7396], ["Sc", "2a", 0.16, 0, 0.4885], ["Sc", "2a", 0.3258, 0, 0.9981], ["Sc", "2a", 0.4117, 0, 0.7383], ["Sc", "2a", 0.74, 0, 0.7374], ["Sc", "2a", 0.9093, 0, 0.2457], ["Zr", "2a", 0.243, 0, 0.2435], ["Zr", "2a", 0.4888, 0, 0.4927], ["Zr", "2a", 0.5836, 0, 0.2447], ["Zr", "2a", 0.6627, 0, 0.0032], ["Zr", "2a", 0.8277, 0, 0.4873]], "relaxed_in": "r²SCAN", "before_relaxation": {"source": "a calculated one from the Alexandria database", "space_group": "Cm", "cell": {"a": 13.724, "b": 4.53, "c": 10.245, "beta": 116.72}, "sites": [["Sc", "2a", 0, 0, 0], ["Sc", "2a", 0.0758, 0, 0.7425], ["Sc", "2a", 0.1608, 0, 0.4901], ["Sc", "2a", 0.3264, 0, 0.9988], ["Sc", "2a", 0.4125, 0, 0.7401], ["Sc", "2a", 0.741, 0, 0.7402], ["Sc", "2a", 0.9105, 0, 0.2462], ["Zr", "2a", 0.2435, 0, 0.2443], ["Zr", "2a", 0.4895, 0, 0.4938], ["Zr", "2a", 0.5833, 0, 0.2452], ["Zr", "2a", 0.6631, 0, 0.0024], ["Zr", "2a", 0.8286, 0, 0.4898]]}}, "notes_on_the_results": {"notes": ["Another structure of this formula, one from our own calculations in space group P1, lies 58 meV per atom below the crystal. That structure has a formation energy of 0.002 eV per atom and 24.1 Å³ per atom, and is listed with 12 atoms in its primitive cell. On its own mesh of k-points, that structure's gap is zero in r²SCAN.", "The relaxed crystal is itself among the listed phases, one from Alexandria.", "The magnetic order is undecided, since the lowest states are too close to rank with confidence. DFT often gives a metal weak moments that the real one lacks, so this one's may not be real."]}, "run_times": {"relaxation_and_ground_state": ["The learned potential PET-MAD, first guess at the structure, which DFT may not use (12 atoms): 11 s on 4 vCPUs (Intel Xeon).", "r²SCAN single point, 2 runs (12 atoms): 25 s (120 k-points, light settings) and 74 s (36 k-points, spin-polarised) on 4 vCPUs (AMD EPYC).", "r²SCAN single point, 10 runs (spin-polarised): from 35 s (12 atoms, 120 k-points, light settings) to 3.6 min (24 atoms, 72 k-points, light settings) on 16 vCPUs (AMD EPYC), summing to 22 min.", "r²SCAN relaxation, 2 runs (12 atoms, 144 k-points, spin-polarised, 6 steps): 2.0 to 2.2 min each on 16 vCPUs (AMD EPYC).", "r²SCAN single point with band energies (12 atoms, 300 k-points, bands at 232 k-points, spin-polarised): 2.3 min on 16 vCPUs (AMD EPYC).", "Together these used 7.7 vCPU-hours."]}}